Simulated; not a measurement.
{"formula": "La2PtZn4Ga3", "space_group": "P-4m2", "property": "optical response and colour of a metal", "method": {"name": "r²SCAN", "program": "dft", "known_error": "In our tests on 21 metals, its reflectance near 633 nm missed the measured one by 4 percentage points in the median, but by 19 to 28 in copper, TiN and AuAl₂, and in an earlier test by 38 in VN."}, "notes": ["The spectrum is that of independent particles, without local fields or spin–orbit coupling. The free electrons' damping isn't calculated, but taken as 0.1 eV. The transitions between bands are smeared by 0.1 eV, and their lifetimes, which would smooth peaks and dips, are left out.", "A reflectance is a flat surface's at normal incidence, and the colour is that of its mirror reflection in daylight. They and ε are means over polarisations. The film is free-standing and has that mean ε, and the sunlight is AM1.5G. The sphere is far smaller than the wavelength, and a value for a range is a mean over photon energy.", "r²SCAN misplaces the f levels of La, so the transitions from or to them are unreliable.", "The lowest plasmon is taken as the first energy at which ε₁ rises through zero with an ε₂ under 2, or under 5 if that zero is sharp. The strongest peak of energy loss can lie far higher. Over 8 eV ε₁ often grazes zero, so the plasmon can be many eV wide, and another zero could have counted. Its energy hasn't been tested against measurement."], "values": {"unscreened_plasma_energy_of_free_electrons_eV": 4.31, "least_unscreened_plasma_energy_over_polarisations_eV": 4.18, "polarisation_of_plasmon_and_onset": "none, as they are those of the mean ε", "lowest_plasmon_eV": 12.96, "interband_onset_eV": null, "reflectance_percent": {"450 nm": 52, "550 nm": 58, "633 nm": 58, "650 nm": 58}, "permittivity_at_633_nm": {"ε1": -3.3, "ε2": 22}, "interband_ε2": {"0.5 eV": 79, "0.75 eV": 46, "1 eV": 32, "1.25 eV": 28, "1.5 eV": 25, "2 eV": 22, "3 eV": 11, "5 eV": 8.2}, "plasmonic_quality_−ε1/ε2_at_633_nm": 0.15, "colour_CIELAB": {"L*": 81, "a*": -1, "b*": 6, "C*": 6}, "sunlight_absorbed_by_an_opaque_piece_percent": 38, "daylight_through_a_10_nm_film_percent": 23, "width_of_hyperbolic_range_eV": 0.0, "absorption_of_a_small_sphere_in_water_um2_per_um3": {"400 to 700 nm": 18, "700 to 1350 nm": 5.1}, "mean_interband_ε2_from_800_to_2500_nm": 39}, "structure": {"cell": {"a": 4.345, "c": 10.304}, "sites": [["La", "2g", 0, 0.5, 0.2464], ["Pt", "1a", 0, 0, 0], ["Zn", "1c", 0.5, 0.5, 0.5], ["Zn", "1d", 0, 0, 0.5], ["Zn", "2g", 0, 0.5, 0.872], ["Ga", "1b", 0.5, 0.5, 0], ["Ga", "2g", 0, 0.5, 0.6323]], "relaxed_in": "r²SCAN", "starting_structure": "a calculated one from the Alexandria database"}, "ground_state": {"method": "r²SCAN", "program": "dft", "energy_above_hull_meV_per_atom": 58, "magnetic_order": "none"}, "notes_on_the_results": {"notes": ["The free electrons' plasma energy is 4.31 eV (4.4 across c and 4.2 along c). With the transitions between bands, the lowest plasmon lies at 12.96 eV, where the mean ε₁ rises through zero and ε₂, with the free electrons' part, is 0.59.", "The mean ε₂ of the transitions between bands is already over 1 at 0.3 eV, the lowest energy that is looked at, so no onset is given. A clear window, in which it stays under 1 just above the plasmon, is looked for only where the plasmon lies under 5 eV.", "At 633 nm, depending on the polarisation, it reflects 60% across c and 53% along c, a contrast of 7 points.", "The absorption of a small sphere of it in water has no strong, clear peak between 0.5 and 5 eV, but rises to 65 μm² per μm³ by 5 eV. The sphere's plasmon needs ε₁ near −3.5 and a small ε₂.", "From 2.61 eV to 3.68 eV, ε₁ is negative for one polarisation and positive for another, and that is the widest of several such stretches. But to count as hyperbolic it has to be larger in size than ε₂ in both, and no such range is 0.05 eV wide. Within that stretch it comes nearest at 3.16 eV, where ε is −1.9 + 11i across c and 1.7 + 12i along c."]}, "run_times": {"this_property": ["r²SCAN single point with independent-particle optics (10 atoms, 294 k-points, 147-point k-mesh for the optics, 152 bands, k·p interpolation between the k-points): 87 s on 4 vCPUs (AMD EPYC)."]}}